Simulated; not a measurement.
{"material": "amorphous SiO₂/largely crystalline HfO₂ with an oxide layer of 50% Ga and 50% Tc", "family": "dipole layers between amorphous silica and largely crystalline hafnia", "design": {"dopant": "Ga", "codopant": "Tc", "share": 50}, "added_cations_1e14_per_cm2": {"Ga": 3.63, "Tc": 3.63}, "method": "Learned potentials made this structure. NEP89 quenched the two films, and PET-MAD relaxed them, and then, with every mass set to 25 u, melted the middle of the stack at 5000 K, held it at 3200 K for 4.5 ps, cooled it to 1400 K in 9 ps and then to 100 K, and relaxed it. r²SCAN at 500 eV (PAW, Γ point, dipole correction) then relaxed it for up to 12 steps, towards 0.12 eV/Å. Atoms tagged 0 stayed where the potentials put them, and those tagged 2 moved as one body. The undoped stacks' and crystalline oxides' values were calculated beforehand in the DFT code, with the same PAW files. A threshold shift is the vacuum step of a blank, which is the same stack with a layer of HfO₂, less this stack's. In trials with Tc alone, no chain of bonds joined the silica to the hafnia in 8 of 11 cells. The shift of such a cell is that of two separate faces with the oxide between them, and not of a bonded gate stack.", "check_against_measurements": "This method missed its check: for six elements, differences between mean shifts were 0.32 V off, where 0.25 was allowed and predicting no change gives 0.44. That supports a large change's direction, and not its size. The other quantities are unchecked. No measured shift was compared for Ga. No measured shift was compared for Tc.", "limits": "There is no silicon channel, gate metal or fixed charge, and the layer was put at the interface by hand. The potentials have no explicit long-range electrostatics. PET-MAD's energies favour large dipoles more than r²SCAN's do, so it probably exaggerates differences between layers. The slab's free faces can set its gap. The melt's height is fixed by an assumed volume for each oxide, which the added thickness mostly repeats.", "note": "This is one small glass. Its step scatters from glass to glass by 0.6 to 1.2 V, depending on the layer, so only the mean of many is a prediction. A state's shares are as the DFT code divides it among the atoms, and another division would give other shares.", "zero_of_the_shifts": "The blank only adds HfO₂ to HfO₂, which should shift nothing, yet its vacuum step lies 0.26 ± 0.05 V from that of the stack with no layer, for an unknown cause. So the zero of these shifts is unsure by about that much, and those from the blank were mostly more negative than the measured ones. This layer's mean shift is negative from the blank and positive from the stack with no layer, so the calculation doesn't show which way it moves a threshold.", "threshold_shift_of_all_cells_V": {"mean": -0.066, "standard_error": 0.079, "cells": 108, "mean_from_the_stack_with_no_layer": 0.228}, "r2SCAN": {"vacuum_step_hafnia_less_silica_eV": -2.288, "slab_gap_eV": 1.59, "highest_filled_state_shares": {"Si": 0.03, "O": 0.95, "Hf": 0.0, "Tc": 0.0, "Ga": 0.01}, "lowest_empty_state_shares": {"Si": 0.0, "O": 0.47, "Hf": 0.02, "Tc": 0.5, "Ga": 0.02}, "threshold_shift_V": 0.205, "largest_force_left_eV_per_angstrom": 0.291, "dopants": {"Ga": {"effective_coordination_number": 3.63, "oxygen_bond_angstrom": 1.828, "share_of_its_oxygens_on_Si": 0.46, "share_of_its_oxygens_on_Hf": 0.23}, "Tc": {"effective_coordination_number": 3.86, "oxygen_bond_angstrom": 1.715, "share_of_its_oxygens_on_Si": 0.12, "share_of_its_oxygens_on_Hf": 0.19}}, "Si_O_Si_bridges": 43, "oxygens_on_one_Si": 10, "O_O_bonds": 0}, "structure_from_the_learned_potentials": {"cell_angstrom": [10.5, 10.5, 30.0], "elements": "Si Si Si O O Si O Si O O O O O Si O Si O Si O O O Si O O Si O O O O O Si Si Si O Si Si O Si O O O O Si O Si O O O O O Si Si O O O Si Si O O O Si O O Si O O O O O O O O Hf O O O Hf O O O O O O O O O O O Hf Hf O O O O Hf O Hf Hf Hf Hf Hf O O O O Hf O Hf O Hf Hf O O O O Hf O O Hf O Hf Hf Hf O O Hf Hf O Hf Hf O O O O Hf O O O O O O O O O O Tc O O O O O O Ga O O O O Ga O Ga O O O Tc O O O Tc Tc O O Ga", "tags": "1000001001111010101000100000111111001100000110100011111111101111011010001222122122122221111112211121212112121222112111222112211122122121112212211111111111111111111111111111", "positions_angstrom": [[3.641, 6.253, 11.778], [4.351, 6.326, 8.599], [2.448, 8.462, 7.75], [2.838, 4.144, 5.91], [7.627, 9.33, 5.052], [5.653, 1.527, 7.5], [5.287, 0.612, 8.741], [7.677, 0.293, 5.747], [6.146, 0.677, 6.18], [0.389, 3.609, 12.364], [7.171, 7.128, 11.926], [3.865, 6.309, 10.153], [3.563, 7.794, 12.345], [7.079, 5.138, 5.853], [7.88, 9.684, 11.325], [1.261, 4.443, 6.16], [1.865, 3.933, 10.157], [0.442, 7.311, 6.101], [4.538, 9.273, 10.445], [1.574, 8.473, 6.367], [0.241, 3.421, 5.359], [9.214, 2.897, 5.675], [3.646, 1.147, 17.402], [8.537, 1.519, 5.016], [8.112, 7.9, 5.682], [5.745, 7.101, 8.441], [7.882, 7.853, 7.303], [10.353, 6.924, 7.552], [9.816, 3.751, 9.914], [10.261, 0.069, 11.597], [0.108, 7.527, 9.067], [9.23, 10.08, 10.435], [7.691, 5.882, 11.04], [0.392, 6.123, 9.84], [7.291, 6.694, 8.292], [4.309, 4.074, 6.589], [5.794, 9.132, 12.815], [7.268, 8.651, 12.412], [3.362, 9.729, 8.098], [4.557, 2.524, 6.901], [8.149, 4.062, 5.291], [8.451, 0.153, 7.165], [8.473, 1.536, 8.033], [9.641, 8.688, 9.694], [4.031, 10.397, 9.396], [7.405, 5.312, 7.444], [1.488, 8.367, 9.038], [3.285, 7.091, 7.664], [7.002, 2.208, 8.103], [9.685, 7.836, 5.248], [4.355, 9.184, 12.064], [9.491, 3.737, 11.528], [8.152, 6.558, 9.629], [2.273, 5.447, 12.19], [8.609, 2.501, 12.064], [10.401, 2.739, 17.622], [3.707, 1.522, 11.69], [8.96, 0.868, 9.461], [2.745, 2.676, 12.308], [4.376, 4.826, 8.023], [1.866, 3.933, 11.784], [6.667, 4.726, 10.624], [5.167, 2.208, 11.639], [0.617, 4.576, 9.336], [0.984, 4.418, 7.78], [3.195, 1.034, 10.203], [3.693, 0.101, 12.527], [9.368, 2.627, 7.273], [6.46, 5.276, 16.005], [7.318, 6.586, 5.118], [1.026, 5.926, 5.522], [5.529, 4.662, 5.663], [1.368, 9.917, 20.884], [3.777, 6.384, 23.161], [6.264, 1.137, 24.92], [3.777, 9.883, 23.163], [6.692, 2.904, 20.827], [6.306, 6.384, 22.964], [1.059, 6.38, 22.985], [5.184, 4.666, 21.293], [6.263, 4.635, 24.918], [3.465, 1.13, 24.981], [5.165, 1.029, 21.24], [8.704, 8.131, 24.984], [1.019, 4.63, 24.941], [6.264, 8.14, 24.914], [9.033, 2.877, 23.169], [7.77, 2.808, 15.81], [6.539, 9.856, 20.852], [3.835, 8.121, 19.682], [5.148, 8.223, 21.296], [10.431, 4.548, 21.139], [2.763, 6.364, 19.405], [6.306, 9.89, 22.96], [2.316, 6.381, 24.564], [7.693, 1.019, 21.019], [1.342, 6.359, 20.868], [9.144, 4.826, 19.507], [10.151, 1.128, 23.464], [9.199, 1.015, 19.634], [7.557, 9.882, 24.548], [1.179, 2.545, 16.596], [1.06, 9.882, 22.983], [5.341, 2.893, 19.364], [2.487, 4.624, 21.148], [2.315, 2.879, 24.564], [5.371, 9.787, 19.096], [10.148, 4.628, 23.466], [7.729, 8.181, 21.091], [7.557, 6.381, 24.551], [2.316, 9.881, 24.565], [9.033, 9.879, 23.167], [10.404, 8.115, 21.358], [2.486, 1.189, 21.113], [6.308, 2.88, 22.961], [1.406, 2.899, 20.871], [2.844, 2.962, 19.329], [8.281, 2.886, 19.486], [7.556, 2.878, 24.55], [3.464, 8.131, 24.98], [4.895, 4.633, 23.445], [3.98, 4.674, 19.646], [6.596, 6.425, 20.84], [1.061, 2.875, 22.982], [3.779, 2.882, 23.165], [9.251, 8.118, 19.694], [3.926, 1.23, 19.605], [2.409, 8.135, 21.145], [4.894, 8.135, 23.442], [4.896, 1.133, 23.444], [9.816, 4.209, 17.655], [1.02, 8.132, 24.941], [8.703, 4.628, 24.982], [7.68, 4.713, 21.031], [10.149, 8.131, 23.466], [6.722, 3.924, 13.506], [10.415, 1.141, 21.317], [10.462, 9.819, 19.424], [1.02, 1.132, 24.941], [8.706, 1.127, 24.983], [0.351, 2.363, 19.158], [9.034, 6.38, 23.172], [3.463, 4.632, 24.979], [8.174, 8.657, 13.799], [4.429, 6.835, 15.167], [9.244, 7.895, 15.088], [9.417, 1.428, 17.434], [2.851, 9.927, 19.431], [0.348, 8.095, 14.672], [3.702, 7.942, 17.493], [2.688, 0.946, 14.794], [10.495, 6.495, 19.362], [5.656, 3.914, 11.87], [4.989, 2.996, 15.458], [9.452, 0.717, 14.547], [4.248, 5.246, 17.415], [9.019, 8.536, 16.671], [6.642, 9.504, 17.701], [6.307, 7.737, 17.076], [9.471, 1.111, 12.832], [8.894, 5.207, 11.879], [5.249, 6.489, 19.383], [7.996, 6.477, 19.24], [2.239, 1.058, 16.388], [8.939, 6.254, 15.142], [6.863, 0.133, 16.365], [7.948, 9.772, 19.075], [4.794, 6.79, 16.788], [6.452, 3.768, 15.206], [1.375, 10.192, 16.798], [4.762, 5.36, 12.488], [8.368, 0.984, 15.947]]}, "structure_after_r2SCAN": {"cell_angstrom": [10.5, 10.5, 30.0], "elements": "Si Si Si O O Si O Si O O O O O Si O Si O Si O O O Si O O Si O O O O O Si Si Si O Si Si O Si O O O O Si O Si O O O O O Si Si O O O Si Si O O O Si O O Si O O O O O O O O Hf O O O Hf O O O O O O O O O O O Hf Hf O O O O Hf O Hf Hf Hf Hf Hf O O O O Hf O Hf O Hf Hf O O O O Hf O O Hf O Hf Hf Hf O O Hf Hf O Hf Hf O O O O Hf O O O O O O O O O O Tc O O O O O O Ga O O O O Ga O Ga O O O Tc O O O Tc Tc O O Ga", "tags": "1000001001111010101000100000111111001100000110100011111111101111011010001222122122122221111112211121212112121222112111222112211122122121112212211111111111111111111111111111", "positions_angstrom": [[3.598, 6.219, 11.773], [4.351, 6.326, 8.599], [2.448, 8.462, 7.75], [2.838, 4.144, 5.91], [7.627, 9.33, 5.052], [5.653, 1.527, 7.5], [5.288, 0.617, 8.748], [7.677, 0.293, 5.747], [6.146, 0.677, 6.18], [0.319, 3.569, 12.334], [7.134, 7.143, 11.97], [3.861, 6.282, 10.156], [3.52, 7.759, 12.34], [7.079, 5.138, 5.853], [7.698, 9.64, 11.057], [1.261, 4.443, 6.16], [1.812, 3.898, 10.151], [0.442, 7.311, 6.101], [4.47, 9.269, 10.443], [1.574, 8.473, 6.367], [0.241, 3.421, 5.359], [9.214, 2.897, 5.675], [4.077, 1.367, 17.504], [8.537, 1.519, 5.016], [8.112, 7.9, 5.682], [5.745, 7.101, 8.441], [7.882, 7.853, 7.303], [10.353, 6.924, 7.552], [9.762, 3.784, 9.887], [10.102, -0.022, 11.605], [0.116, 7.522, 9.059], [9.142, 10.052, 10.362], [7.639, 5.898, 11.07], [0.385, 6.122, 9.841], [7.291, 6.694, 8.292], [4.309, 4.074, 6.589], [5.727, 9.171, 12.766], [7.183, 8.717, 12.276], [3.362, 9.729, 8.098], [4.557, 2.524, 6.901], [8.149, 4.062, 5.291], [8.451, 0.153, 7.165], [8.473, 1.536, 8.033], [9.634, 8.679, 9.646], [4.022, 10.411, 9.39], [7.405, 5.312, 7.444], [1.498, 8.356, 9.043], [3.285, 7.091, 7.664], [7.002, 2.208, 8.103], [9.685, 7.836, 5.248], [4.266, 9.17, 12.054], [9.428, 3.764, 11.493], [8.105, 6.553, 9.656], [2.219, 5.419, 12.172], [8.521, 2.533, 12.007], [10.808, 2.945, 17.667], [3.658, 1.502, 11.719], [8.986, 0.893, 9.447], [2.668, 2.647, 12.307], [4.376, 4.826, 8.023], [1.807, 3.907, 11.772], [6.619, 4.723, 10.697], [5.124, 2.181, 11.763], [0.588, 4.578, 9.323], [0.984, 4.418, 7.78], [3.202, 1.056, 10.203], [3.567, 0.067, 12.532], [9.368, 2.627, 7.273], [6.961, 5.539, 15.978], [7.318, 6.586, 5.118], [1.026, 5.926, 5.522], [5.529, 4.662, 5.663], [1.762, 10.126, 20.944], [4.183, 6.592, 23.227], [6.67, 1.346, 24.986], [4.183, 10.092, 23.228], [7.103, 3.105, 20.889], [6.712, 6.593, 23.029], [1.465, 6.588, 23.05], [5.589, 4.897, 21.347], [6.669, 4.844, 24.983], [3.87, 1.338, 25.046], [5.572, 1.232, 21.314], [9.11, 8.34, 25.049], [1.424, 4.839, 25.006], [6.67, 8.349, 24.979], [9.439, 3.085, 23.234], [8.23, 3.026, 15.726], [6.938, 10.062, 20.927], [4.232, 8.331, 19.752], [5.546, 8.431, 21.364], [10.835, 4.746, 21.194], [3.165, 6.57, 19.466], [6.712, 10.099, 23.025], [2.721, 6.59, 24.629], [8.104, 1.217, 21.07], [1.75, 6.563, 20.931], [9.546, 5.036, 19.57], [10.557, 1.337, 23.529], [9.599, 1.221, 19.677], [7.962, 10.09, 24.614], [1.619, 2.774, 16.657], [1.466, 10.09, 23.048], [5.74, 3.098, 19.452], [2.893, 4.83, 21.212], [2.721, 3.088, 24.629], [5.753, 9.992, 19.187], [10.554, 4.837, 23.532], [8.13, 8.395, 21.183], [7.962, 6.59, 24.616], [2.721, 10.09, 24.63], [9.439, 10.088, 23.232], [10.814, 8.329, 21.433], [2.888, 1.401, 21.19], [6.714, 3.088, 23.026], [1.801, 3.103, 20.929], [3.24, 3.17, 19.394], [8.674, 3.091, 19.542], [7.962, 3.087, 24.615], [3.87, 8.34, 25.046], [5.301, 4.842, 23.51], [4.379, 4.88, 19.705], [6.995, 6.63, 20.903], [1.467, 3.084, 23.047], [4.185, 3.091, 23.23], [9.643, 8.322, 19.8], [4.318, 1.437, 19.695], [2.809, 8.341, 21.208], [5.3, 8.343, 23.508], [5.302, 1.342, 23.509], [10.237, 4.419, 17.726], [1.426, 8.341, 25.006], [9.108, 4.837, 25.047], [8.088, 4.917, 21.094], [10.555, 8.34, 23.531], [6.73, 3.982, 13.583], [10.815, 1.355, 21.366], [10.857, 10.014, 19.487], [1.426, 1.341, 25.006], [9.112, 1.336, 25.048], [0.752, 2.552, 19.201], [9.44, 6.589, 23.237], [3.868, 4.841, 25.044], [8.196, 8.978, 13.559], [4.88, 7.044, 15.263], [9.558, 8.63, 14.753], [9.828, 1.642, 17.447], [3.232, 10.138, 19.492], [0.584, 8.953, 14.152], [4.132, 8.133, 17.566], [3.392, 1.509, 14.825], [10.89, 6.708, 19.444], [5.626, 3.892, 11.948], [5.441, 3.252, 15.914], [9.527, 0.766, 14.463], [4.739, 5.444, 17.482], [9.319, 9.348, 16.316], [7.012, 9.765, 17.775], [6.754, 7.995, 17.149], [9.445, 1.182, 12.746], [8.861, 5.228, 11.89], [5.658, 6.722, 19.436], [8.395, 6.689, 19.32], [2.78, 1.384, 16.363], [9.487, 6.977, 14.978], [7.101, 0.566, 16.587], [8.344, 9.965, 19.131], [5.261, 7.007, 16.879], [6.825, 3.966, 15.308], [1.929, 10.455, 16.501], [4.693, 5.326, 12.526], [8.7, 1.139, 16.019]]}, "run_times": ["melt and quench of 2 cells with the learned potential PET-MAD, 64 runs (172 atoms): 3,094 to 6,171 s each on 4 vCPUs (AMD EPYC, Intel Xeon).", "r²SCAN relaxation, 128 runs (172 atoms): 133 to 1,219 s each on 16 vCPUs (AMD EPYC, Intel Xeon).", "HSE06 single point, 4 runs (172 atoms): 680 to 1,584 s each on 16 vCPUs (AMD EPYC, Intel Xeon)."]}